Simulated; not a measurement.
{"compound": "Zr(C5H9N2)4", "formula": "C20H36N8Zr", "g_per_mol": 479.8, "ligands_with_charges_guessed_from_their_bond_lengths": {"C5H9N2": "CC(=N)C=C(C)[NH-], bound by 2 N"}, "crystal": "The start is a measured structure (at 183 K, Pier Luigi Franceschini et al., 2003, doi:10.1021/ic034328f; COD 4312380). As it's used here, it's in P2_1/c and is made of molecules, with 8 C20H36N8Zr in a primitive cell.", "method": "Plane-wave PAW DFT in VASP 6.6.1, at 520 eV, without spin–orbit coupling. rev-vdW-DF2 relaxed the crystal, with its cell and in its starting symmetry unless a mode at Γ proved clearly unstable, and the free molecule. r²SCAN-D4, r²SCAN+rVV10 and, in all but the dearest crystals, PBE0-D4 are single points on those structures. The compound is taken to stay this crystal and to evaporate whole: melting, other crystal forms, the loss of a ligand and decomposition weren't calculated, so a value doesn't show that it can be sublimed. Each molecule is in a cube that keeps it over 9 Å from its images, with a dipole correction. The crystal's k-mesh is 2×1×1 for its energies, in a primitive cell of 8.2×20.8×28.3 Å, and repeats over at least 10.5 Å for its relaxation. PBE0's exact exchange is cut off at 7 Å in both phases. No larger or smaller molecule was tried in the vapour. Its vibrations weren't calculated, so it has no vapour pressure, and the crystal's stability is untested.", "known_errors": ["In a check against measurements, rev-vdW-DF2 met our marks for enthalpies and temperatures, but missed our mark for changes between like compounds. They're mostly halides, carbonyls, cyclopentadienyls and β-diketonates, with no amide or alkoxide. Some vibrations, single points and gases' shapes were redone after its first scores.", "On 69 measured crystals the enthalpy's mean error was 13% in rev-vdW-DF2, 13% in r²SCAN-D4, 19% in r²SCAN+rVV10 and 11% in PBE0-D4, with biases of +8%, +3%, +17% and +3%. Part of that is the measurements', as two of one compound differ by 13% on average, in the 39 that have several. In rev-vdW-DF2 the change between 92 like pairs was off by 14 kJ/mol (81% of its mean size), with the right sign in 40 of the 53 changes of 10 kJ/mol or more.", "On 29, the kelvins at which a measured pressure is reached were off by 8%, 12%, 8% and 12%, in that order of methods, and the pressures by a mean 1.0, 1.6, 1.0 and 1.7 powers of ten. For the 16 metal-organics, hypothetical packings included, log10 of the calculated pressure over the measured one averaged +1.2, +1.9, +0.1 and +2.4, and 9 M(acac)3's entropies of sublimation were 12 to 20% too high, which r²SCAN+rVV10's high enthalpies offset.", "Hypothetical packings were off by 24% in 25 enthalpies and 15% in 6 temperatures, in rev-vdW-DF2. The worst temperature, ZrBr4's, was off by -44%.", "A second DFT program, our DFT code, repeated 44 early crystals' static energies on the same structures. It differed by a mean 1.5% in r²SCAN+rVV10, but was always lower in rev-vdW-DF2: by 4 to 7% for compounds with carbon, and by up to 18% for halides.", "In small crystals, 680 eV (six tested) or finer grids (five) moved the static energies by 0.6% at most. Another 3 Å on the least vacuum and the mesh's least repeat (eleven) moved them by up to 0.3%, or 2% in SbI3. A larger cell for the vibrations moved six crystals' entropies by up to 1.6%, and their lowest optical modes by up to 7%, but in 39 whose first cell had forces of over 0.04 eV/Å it moved the entropy by up to 6%, and in 17 of those a low mode by 10 to 58%. ", "For a random 30 early molecules of over 35 atoms, a longer search of the gas's shapes, from another seed, gained at most 0.6 kJ/mol (0.3% of the static energy). "], "spin": {"net_unpaired_electrons": "0", "about": "No other spin of the crystal's own molecule was calculated."}, "sublimation": [{"change": "Zr(C5H9N2)4, crystal → Zr(C5H9N2)4, gas", "static_energy_kJ_per_mol": {"rev-vdW-DF2": 168.2, "r²SCAN-D4": 155.1, "r²SCAN+rVV10": 179.6, "PBE0-D4": 143.7, "range": "35.9 kJ/mol, 22% of their mean size"}, "enthalpy_at_298_K_kJ_per_mol_guessed_as_2RT_less": {"rev-vdW-DF2": 163.3, "r²SCAN-D4": 150.1, "r²SCAN+rVV10": 174.6, "PBE0-D4": 138.7, "range": "35.9 kJ/mol, 23% of their mean size"}}], "parts_of_the_first_static_energy_kJ_per_mol": {"parting_the_rigid_molecules_in_rev-vdW-DF2": 178.4, "their_relaxing_in_the_gas_in_rev-vdW-DF2": -10.2, "the_D4_term_of_r²SCAN-D4": 101.9, "the_D4_term_of_PBE0-D4": 165.0}, "in_rev-vdW-DF2": {"mean_bonds_Å": {"measured": {"Zr–N": 2.294}, "relaxed_crystal": {"Zr–N": 2.303}, "gas": {"Zr–N": 2.3}}, "crystal": {"density_g_per_cm3": 1.394, "short_contacts_between_molecules_Å": {"C···H": 2.67, "N···H": 2.63, "C···C": 3.37, "Zr···C": 4.39}, "space_group": "P2_1/c", "hall_symbol": "-P 2ybc", "cell_Å_and_degrees": [20.753, 8.21, 29.318, 90.0, 113.717, 90.0], "fractional_sites": "Zr 0.4991 0.9149 0.6292; Zr 0.9948 0.5907 0.6265; N 0.5525 0.8031 0.7066; N 0.5168 0.1245 0.6858; N 0.3880 0.0060 0.6137; N 0.4309 0.6884 0.6270; N 0.5613 0.6916 0.6197; N 0.6124 0.0009 0.6480; N 0.4880 0.1542 0.5850; N 0.4454 0.8478 0.5469; N 0.1058 0.6892 0.6707; N 0.0661 0.3714 0.6653; N 0.9794 0.8071 0.6717; N 0.9444 0.4890 0.6766; N 0.0422 0.5192 0.5716; N 0.0038 0.8265 0.5854; N 0.8805 0.6656 0.5811; N 0.9342 0.3565 0.5871; C 0.6028 0.0238 0.7636; C 0.3108 0.7770 0.5832; C 0.6842 0.7625 0.6601; C 0.4071 0.0962 0.5006; C 0.5960 0.8575 0.7508; C 0.5626 0.1493 0.7325; C 0.3238 0.9449 0.5913; C 0.3625 0.6566 0.6037; C 0.6292 0.6517 0.6378; C 0.6749 0.9323 0.6618; C 0.4487 0.2011 0.5384; C 0.4086 0.9253 0.5050; C 0.6391 0.7339 0.7891; C 0.5750 0.3214 0.7525; C 0.2613 0.0589 0.5760; C 0.3373 0.4819 0.5983; C 0.6490 0.4756 0.6352; C 0.7401 0.0372 0.6786; C 0.4499 0.3787 0.5252; C 0.3682 0.8299 0.4582; C 0.1845 0.4631 0.6849; C 0.8941 0.7161 0.7024; C 0.0943 0.7629 0.5566; C 0.8123 0.4193 0.5658; C 0.1702 0.6309 0.6836; C 0.1344 0.3418 0.6797; C 0.9359 0.8375 0.6939; C 0.9004 0.5485 0.6949; C 0.0863 0.5920 0.5558; C 0.0505 0.8728 0.5674; C 0.8193 0.5903 0.5678; C 0.8673 0.3111 0.5713; C 0.2315 0.7475 0.6983; C 0.1615 0.1692 0.6919; C 0.9293 0.0104 0.7093; C 0.8563 0.4286 0.7092; C 0.1278 0.4870 0.5351; C 0.0564 0.0523 0.5579; C 0.7532 0.6911 0.5536; C 0.8487 0.1338 0.5583; H 0.6394 0.0575 0.8010; H 0.2563 0.7369 0.5642; H 0.7380 0.7172 0.6723; H 0.3778 0.1474 0.4636; H 0.5540 0.6784 0.7053; H 0.4908 0.2307 0.6707; H 0.3863 0.1299 0.6171; H 0.4584 0.5853 0.6435; H 0.5303 0.5944 0.6021; H 0.6169 0.1251 0.6512; H 0.5168 0.2500 0.6057; H 0.4414 0.7243 0.5416; H 0.6046 0.6511 0.7988; H 0.6762 0.7919 0.8234; H 0.6696 0.6585 0.7737; H 0.6151 0.3795 0.7419; H 0.5941 0.3255 0.7933; H 0.5265 0.3949 0.7367; H 0.2718 0.1725 0.5601; H 0.2502 0.0916 0.6086; H 0.2137 0.0023 0.5483; H 0.3212 0.4416 0.5593; H 0.2910 0.4684 0.6074; H 0.3792 0.3999 0.6223; H 0.7003 0.4636 0.6327; H 0.6091 0.4127 0.6031; H 0.6527 0.4112 0.6694; H 0.7274 0.1671 0.6793; H 0.7675 0.0211 0.6536; H 0.7773 0.0021 0.7164; H 0.4277 0.4551 0.5464; H 0.4198 0.4005 0.4852; H 0.5045 0.4191 0.5348; H 0.3942 0.8435 0.4322; H 0.3143 0.8779 0.4391; H 0.3649 0.6999 0.4663; H 0.2394 0.4259 0.6973; H 0.8582 0.7540 0.7192; H 0.1325 0.8125 0.5435; H 0.7593 0.3692 0.5531; H 0.1069 0.8136 0.6737; H 0.0398 0.2691 0.6685; H 0.0072 0.9101 0.6711; H 0.9429 0.3641 0.6761; H 0.0401 0.3967 0.5644; H 0.9735 0.9230 0.5874; H 0.8737 0.7892 0.5773; H 0.9652 0.2626 0.5845; H 0.2395 0.7861 0.6648; H 0.2805 0.6900 0.7240; H 0.2215 0.8575 0.7160; H 0.2089 0.1644 0.7270; H 0.1212 0.0884 0.6951; H 0.1764 0.1206 0.6623; H 0.9795 0.0768 0.7201; H 0.9136 0.0157 0.7408; H 0.8891 0.0756 0.6776; H 0.8280 0.3482 0.6772; H 0.8899 0.3500 0.7403; H 0.8174 0.4895 0.7199; H 0.1596 0.3986 0.5637; H 0.0917 0.4184 0.5024; H 0.1630 0.5581 0.5230; H 0.0047 0.1030 0.5334; H 0.0750 0.1207 0.5933; H 0.0930 0.0762 0.5401; H 0.7057 0.6202 0.5321; H 0.7545 0.7982 0.5313; H 0.7480 0.7363 0.5875; H 0.8778 0.0847 0.5371; H 0.7920 0.1168 0.5360; H 0.8635 0.0608 0.5927"}, "gas": {"Zr(C5H9N2)4": {"search": "The learned potential OrbMol-v2 relaxed 16 shaken starts, with any groups turned, and no other isomer tried. DFT relaxed the shape that it has in the crystal's start, and the potential's lowest. They ended within 0.3 kJ/mol.", "ligand_atoms_at_bonding_distance": "Zr has 8 N", "dipole_D": 0.0, "structure_Å": "Zr 0.000 0.000 0.000; N 1.402 -0.151 -1.808; N 1.597 -1.587 0.510; N -1.187 -1.933 0.328; N -1.409 -0.247 -1.812; N -0.163 2.077 -0.993; N 1.782 1.240 0.735; N -0.026 -0.244 2.296; N -1.997 0.844 0.745; C 3.416 -1.189 -1.009; C -3.109 -1.792 -1.107; C 2.028 3.051 -0.824; C -2.335 -0.071 2.940; C 2.682 -0.450 -1.956; C 2.841 -1.817 0.106; C -2.394 -2.343 -0.026; C -2.564 -0.870 -2.013; C 0.708 3.032 -1.301; C 2.498 2.222 0.212; C -0.985 -0.345 3.209; C -2.786 0.571 1.771; C 3.388 0.010 -3.212; C 3.664 -2.844 0.853; C -3.032 -3.469 0.757; C -3.309 -0.610 -3.305; C 0.243 4.181 -2.169; C 3.883 2.477 0.763; C -0.599 -0.727 4.621; C -4.239 0.981 1.692; H 4.460 -1.408 -1.235; H -4.087 -2.215 -1.338; H 2.682 3.851 -1.171; H -3.055 -0.228 3.743; H 1.046 0.344 -2.631; H 1.341 -2.208 1.285; H -0.824 -2.499 1.101; H -1.146 0.315 -2.629; H -1.092 2.293 -1.368; H 2.286 0.796 1.509; H 0.897 -0.400 2.713; H -2.508 1.359 0.021; H 2.824 -0.301 -4.107; H 4.407 -0.392 -3.287; H 3.446 1.112 -3.220; H 3.600 -2.684 1.942; H 4.721 -2.814 0.557; H 3.282 -3.857 0.644; H -3.238 -3.131 1.786; H -2.347 -4.330 0.819; H -3.974 -3.806 0.306; H -3.372 0.471 -3.513; H -4.326 -1.021 -3.280; H -2.774 -1.079 -4.148; H 1.083 4.800 -2.512; H -0.444 4.828 -1.599; H -0.304 3.812 -3.052; H 3.847 2.583 1.860; H 4.337 3.384 0.342; H 4.536 1.619 0.532; H 0.076 -1.598 4.623; H -1.478 -0.964 5.235; H -0.064 0.108 5.104; H -4.324 2.048 1.428; H -4.770 0.815 2.639; H -4.744 0.400 0.902"}}}, "run_times": ["r²SCAN single point on a molecule, to choose its spin, in VASP (65 atoms): 116 s on 16 vCPUs (AMD EPYC).", "rev-vdW-DF2 relaxation of a crystal and its cell in VASP, 4 runs (520 atoms): 8,967 to 12,582 s each on 32 vCPUs (AMD EPYC, Intel Xeon).", "single points on a crystal, up to r²SCAN+rVV10, in VASP (520 atoms): 4,698 s on 32 vCPUs (AMD EPYC).", "single points on a crystal, up to PBE0, in VASP (520 atoms): 18,334 s on 32 vCPUs (Intel Xeon).", "rev-vdW-DF2 single point on a molecule in its crystal's shape, in VASP, 2 runs (65 atoms): 145 to 194 s each on 16 vCPUs (Intel Xeon).", "a search of a molecule's shapes, with the learned potential OrbMol-v2 (65 atoms): 101 s on 8 vCPUs (Intel Xeon).", "rev-vdW-DF2 relaxation of a molecule in VASP, 2 runs (65 atoms): 1,270 to 2,179 s each on 16 vCPUs (AMD EPYC, Intel Xeon).", "single points on a molecule, up to r²SCAN+rVV10, in VASP (65 atoms): 769 s on 16 vCPUs (Intel Xeon).", "single points on a molecule, up to PBE0, in VASP (65 atoms): 1,299 s on 16 vCPUs (Intel Xeon)."]}